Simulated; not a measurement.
{"material": "amorphous Al₃₈Sn₃₅In₂₇ oxide", "nominal_atomic_percent": {"Al": 14.21, "In": 10.09, "O": 62.62, "Sn": 13.08}, "how_its_cells_were_made": "The learned potential PET-MAD-S 1.6 cooled 6 melts of about 99 atoms (starting temperature 3600 to 3900 K) at 79 to 86 K/ps, with its pressure corrected to DFT's, to 45% of their starting temperature, and then to 300 K in a few ps. VASP, in r²SCAN+rVV10 without spin, then relaxed each glass's atoms and volume at 0 K. Springs kept the hot anions from pairing. So fast a quench leaves more disorder than a real glass has, and the composition may really crystallise or unmix.", "cell": "Number 5 of 6. One cell's values scatter about the glass's.", "atoms_in_the_cell": {"Al": 14, "In": 10, "O": 62, "Sn": 13}, "structure": {"method": "A learned potential's quench, last relaxed in r²SCAN+rVV10 by our DFT code.", "cubic_cell_side_angstrom": 10.668, "positions_angstrom": {"Al": [[4.88, 8.19, 10.23], [8.95, 3.46, 9.95], [2.62, 9.5, 0.47], [6.56, 6.28, 5.81], [7.48, 9.63, 1.12], [10.55, 3.17, 2.57], [7.03, 3.27, 6.99], [4.02, 3.03, 7.44], [10.51, 5.29, 0.86], [8.09, 3.02, 4.14], [9.54, 0.4, 3.97], [3.95, 0.71, 9.47], [1.66, 0.47, 2.91], [4.36, 6.27, 8.24]], "In": [[5.51, 4.14, 10.16], [10.08, 9.44, 9.2], [3.01, 2.68, 0.99], [8.56, 9.23, 6.4], [2.35, 2.8, 4.55], [1.39, 7.42, 6.72], [1.29, 4.8, 8.63], [5.55, 4.41, 2.71], [6.94, 0.8, 9.05], [9.6, 1.81, 7.33]], "O": [[0.73, 2.98, 7.54], [6.41, 3.34, 1.17], [7.25, 5.01, 7.02], [4.21, 9.86, 10.4], [0.05, 10.3, 2.88], [3.92, 4.67, 1.03], [3.09, 1.7, 8.17], [2.66, 9.85, 2.27], [0.6, 0.27, 8.07], [9.83, 7.13, 4.07], [8.53, 10.57, 8.02], [5.18, 0.14, 8.26], [1.83, 3.43, 10.15], [0.39, 3.49, 4.46], [0.93, 9.03, 0.05], [2.13, 0.76, 4.66], [0.68, 4.93, 2.43], [5.84, 5.02, 4.69], [7.11, 0.6, 0.43], [8.34, 8.59, 2.39], [1.22, 5.92, 10.65], [7.59, 4.75, 9.96], [1.98, 6.26, 5.02], [9.29, 2.0, 3.26], [3.54, 4.11, 3.52], [6.22, 10.19, 2.44], [3.42, 7.77, 0.53], [3.76, 6.73, 3.15], [6.55, 2.47, 3.53], [4.03, 1.61, 2.4], [4.29, 9.12, 4.78], [7.93, 7.26, 6.51], [6.4, 9.58, 6.19], [10.2, 0.54, 5.63], [8.66, 7.4, 9.19], [9.9, 4.81, 9.12], [6.55, 8.44, 0.19], [1.34, 2.11, 2.34], [4.35, 4.45, 8.46], [1.29, 7.55, 2.38], [8.68, 4.71, 3.82], [9.9, 1.95, 9.58], [5.44, 6.34, 9.86], [2.54, 6.33, 8.05], [4.7, 8.05, 8.44], [9.35, 6.62, 1.16], [1.32, 8.81, 5.01], [4.84, 6.53, 6.45], [3.12, 3.87, 6.17], [9.71, 3.71, 0.96], [7.74, 2.68, 8.55], [6.71, 7.39, 4.3], [9.11, 9.62, 0.33], [4.8, 2.03, 10.31], [2.33, 0.7, 10.51], [2.67, 9.37, 7.22], [6.75, 6.05, 1.83], [8.27, 2.69, 5.88], [10.46, 8.66, 7.25], [8.18, 10.12, 4.51], [5.53, 2.51, 6.85], [10.55, 5.79, 6.62]], "Sn": [[10.33, 8.61, 1.65], [6.3, 9.34, 4.2], [7.44, 6.62, 10.63], [0.09, 5.45, 4.51], [8.18, 6.64, 3.08], [1.23, 1.81, 9.17], [2.61, 6.18, 1.41], [1.26, 10.41, 6.24], [4.63, 9.35, 6.98], [3.84, 5.43, 5.0], [5.9, 1.5, 1.81], [8.88, 6.0, 7.78], [2.7, 8.35, 3.67]]}}, "density": {"method": "The volume that VASP's r²SCAN+rVV10 gave after the learned potential's quench.", "known_error": "It was 4% from the measured density (root mean square) in 45 oxide glasses and dense films.", "g_per_cm3": 5.55}, "thermal_conductivity": {"method": "Calculated by the harmonic theory of Allen and Feldman, in r²SCAN+rVV10 without spin, by our plane-wave PAW DFT code. That relaxed the cell's atoms again at its volume, to 0.003 eV/Å, and found its force constants by perturbation theory, at 500 eV and Γ. They were interpolated to 4×4×4 wavevectors, with the long-ranged forces of the Born charges. A mode's diffusivity sums its couplings to the others by the heat flux, and we gave that sum's delta function a Gaussian's standard deviation of 1.3 meV, which is four spacings of the lower half of the modes. The modes have Bose–Einstein statistics, and the structure is frozen at every temperature. Anharmonicity, the long free paths of sound waves, any electrons' heat and a film's interfaces are left out.", "known_error": "It usually reads low, and it failed its check on films. For about 55 bulk oxide glasses at room temperature, it gave a median 0.8 of the measured value, and 0.65 to 1.1 for eight in ten. About a quarter of those were measured as diffusivities, which we multiplied by our own heat capacities. For 19 oxide and nitride films the median was 0.8 too, but that range was 0.5 to 1.6, and it predicted the changes between one laboratory's films no better than assuming none. In–Zn and In–Ga–Zn oxides read 0.45 to 0.75, and no oxide of Hf or Zr could be checked. Other temperatures are nearly unchecked, and the cold values can be much lower still, as Si₃N₄'s was at 100 K.", "at_300_k_w_per_m_k": 0.799, "along_x_y_and_z_at_300_k_w_per_m_k": [0.789, 0.82, 0.788], "by_temperature_w_per_m_k": {"100 K": 0.388, "150 K": 0.541, "200 K": 0.655, "250 K": 0.738, "300 K": 0.799, "400 K": 0.876, "500 K": 0.92, "600 K": 0.947}}, "dielectric_response": {"method": "Perturbation theory in r²SCAN+rVV10 by our DFT code, on a shifted 2×2×2 mesh, with the ions' part from the harmonic modes at Γ. One soft mode can dominate that part in a cell.", "known_error": "These weren't themselves checked against measurements. In 356 oxide cells both constants were a median 2% above those of a method in VASP, whose static constant erred by about 25% against measured oxides. That one was 1.6 to 1.8 times too high for five of nine films with much La or Zr, and only 0.4 to 0.6 of the four highest measured constants, those of Nb₂O₅, SrTa₂O₆, LaLuO₃ and a bismuth borate.", "electronic_dielectric_constant": 3.76, "static_dielectric_constant": 13.9, "mean_born_charges_e": {"Al": 2.88, "In": 3.27, "O": -2.0, "Sn": 3.92}}, "run_times": ["r²SCAN+rVV10 relaxation, perturbation theory with a field and Allen–Feldman sums in our DFT code (99 atoms): 496 s on 16 vCPUs (AMD EPYC)."]}